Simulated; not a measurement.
{"material": "amorphous SiO₂/largely crystalline HfO₂ with an oxide layer of 50% Ge and 50% Li, at 3.6×10¹⁴ cations/cm²", "family": "thinner and thicker dipole layers between amorphous silica and largely crystalline hafnia", "design": {"dopant": "Li", "codopant": "Ge", "share": 50, "cations": 4}, "added_cations_1e14_per_cm2": {"Ge": 1.81, "Li": 1.81}, "method": "Learned potentials made this structure. NEP89 quenched the two films, and PET-MAD relaxed them, and then, with every mass set to 25 u, melted the middle of the stack at 5000 K, held it at 3200 K for 4.5 ps, cooled it to 1400 K in 9 ps and then to 100 K, and relaxed it. r²SCAN at 500 eV (PAW, Γ point, dipole correction) then relaxed it for up to 12 steps, towards 0.12 eV/Å. Atoms tagged 0 stayed where the potentials put them, and those tagged 2 moved as one body. The undoped stacks' and crystalline oxides' values were calculated beforehand in the DFT code, with the same PAW files. A threshold shift is the vacuum step of a blank, which is the same stack with a layer of HfO₂, less this stack's. The blank's layer has as many cations as this one. What HSE06 adds to the blank is taken from a blank with eight. No cell was tested for whether bonds still join the silica to the hafnia.", "check_against_measurements": "At this dose the method failed its check. With La, Al and Y, mean shifts from the blank were 0.165 V off, where predicting no shift gives 0.166, though the three came out in the measured order. From the stack with no layer, which wasn't the check's zero, they were 0.05 V off. The measured values were interpolated or scaled from other doses, and the other elements and quantities are unchecked at this one. No measured shift was compared for Ge. No measured shift was compared for Li.", "limits": "There is no silicon channel, gate metal or fixed charge, and the layer was put at the interface by hand. The potentials have no explicit long-range electrostatics. PET-MAD's energies favour large dipoles more than r²SCAN's do, so it probably exaggerates differences between layers. The slab's free faces can set its gap. The melt's height is fixed by an assumed volume for each oxide, which the added thickness mostly repeats.", "note": "This is one small glass. Its step scatters from glass to glass by 0.6 to 1.2 V, depending on the layer, so only the mean of many is a prediction. A state's shares are as the DFT code divides it among the atoms, and another division would give other shares.", "zero_of_the_shifts": "The blank only adds HfO₂ to HfO₂, which should shift nothing, yet its vacuum step lies 0.21 ± 0.05 V from that of the stack with no layer, for an unknown cause. So the zero of these shifts is unsure by about that much, and those from the blank were mostly more negative than the measured ones.", "threshold_shift_of_all_cells_V": {"mean": -0.476, "standard_error": 0.076, "cells": 126, "mean_from_the_stack_with_no_layer": -0.257}, "r2SCAN": {"vacuum_step_hafnia_less_silica_eV": -0.01, "slab_gap_eV": 3.856, "highest_filled_state_shares": {"O": 0.95, "Si": 0.0, "Hf": 0.05, "Li": 0.0, "Ge": 0.0}, "lowest_empty_state_shares": {"O": 0.66, "Si": 0.17, "Hf": 0.07, "Li": 0.03, "Ge": 0.07}, "threshold_shift_V": -1.319, "largest_force_left_eV_per_angstrom": 0.102, "dopants": {"Ge": {"effective_coordination_number": 3.93, "oxygen_bond_angstrom": 1.75, "share_of_its_oxygens_on_Si": 0.38, "share_of_its_oxygens_on_Hf": 0.75}, "Li": {"effective_coordination_number": 2.37, "oxygen_bond_angstrom": 1.914, "share_of_its_oxygens_on_Si": 0.2, "share_of_its_oxygens_on_Hf": 1.0}}, "Si_O_Si_bridges": 41, "oxygens_on_one_Si": 14, "O_O_bonds": 0}, "structure_from_the_learned_potentials": {"cell_angstrom": [10.5, 10.5, 27.0], "elements": "O Si O O Si O O O Si O O O Si Si O O Si O O Si Si Si O O O O O O O Si Si O O Si O Si Si O Si O O O O O O O Si O O Si O Si O Si O Si O O O Si O O O Si O O Si Si O O O O O O Hf O O Hf O Hf O Hf O O Hf O O O O O O Hf O O Hf Hf O O Hf O Hf O O O O O O Hf Hf Hf O Hf O Hf Hf O Hf O O O O Hf O O O Hf Hf O O Hf O O O Hf O O Hf O O O Hf O O O Li O O Ge Li O O O Ge", "tags": "111010011110011110000000011011011100110100001000111110100110100100001011222122221211212122112121111122112111112221121122112212211222121112221221111111111", "positions_angstrom": [[0.407, 8.237, 17.705], [9.684, 8.109, 16.598], [5.915, 6.082, 8.978], [5.727, 4.44, 7.152], [0.534, 8.259, 10.745], [9.86, 3.636, 5.753], [4.069, 10.345, 7.491], [4.642, 8.074, 9.744], [1.952, 2.664, 10.082], [7.012, 3.944, 9.617], [8.108, 4.74, 15.542], [3.89, 1.062, 5.149], [5.192, 7.603, 5.937], [6.019, 0.929, 10.882], [1.483, 4.188, 9.52], [3.197, 5.901, 9.103], [1.593, 5.768, 9.062], [2.062, 2.992, 5.501], [9.553, 6.292, 5.911], [6.739, 4.906, 8.31], [4.602, 10.347, 5.946], [10.162, 10.208, 6.379], [0.714, 2.523, 7.689], [4.682, 3.587, 5.065], [3.867, 2.398, 7.407], [7.333, 7.846, 10.19], [2.879, 9.779, 13.31], [0.279, 1.008, 5.581], [8.927, 2.318, 9.0], [8.419, 8.545, 9.237], [3.622, 2.554, 5.788], [0.899, 6.796, 10.154], [5.085, 1.502, 12.111], [5.855, 8.245, 10.83], [6.201, 0.14, 6.114], [4.479, 6.776, 8.78], [7.84, 5.88, 14.339], [1.685, 9.441, 10.768], [4.22, 1.172, 8.433], [3.037, 1.615, 9.482], [7.399, 4.626, 5.177], [4.439, 8.884, 5.239], [8.222, 4.952, 7.624], [5.248, 6.187, 5.142], [5.543, 1.216, 9.343], [1.017, 6.368, 7.618], [5.783, 4.693, 5.56], [9.318, 7.638, 8.246], [9.132, 3.864, 11.293], [9.81, 4.276, 12.722], [0.682, 8.149, 12.437], [1.588, 9.66, 12.405], [0.564, 0.307, 12.894], [8.778, 4.847, 6.077], [6.068, 9.844, 11.071], [7.301, 9.563, 6.616], [8.658, 9.953, 5.838], [2.433, 2.847, 11.599], [9.245, 5.686, 13.407], [10.303, 7.266, 7.002], [7.42, 1.774, 11.055], [10.142, 0.188, 7.933], [4.367, 7.405, 7.307], [8.155, 2.987, 10.257], [7.586, 9.566, 8.219], [0.325, 8.695, 6.348], [10.347, 1.604, 8.7], [0.586, 2.57, 6.073], [0.62, 1.717, 10.1], [6.732, 8.081, 6.214], [9.638, 8.942, 10.29], [5.432, 7.333, 12.059], [8.787, 9.52, 19.921], [5.288, 6.798, 20.12], [1.789, 8.272, 21.506], [8.914, 6.772, 16.931], [3.53, 1.876, 21.93], [0.035, 0.435, 20.4], [5.281, 4.268, 19.924], [0.035, 5.684, 20.407], [8.683, 2.917, 17.232], [5.29, 8.271, 21.51], [5.051, 2.955, 17.106], [9.702, 1.265, 15.608], [7.036, 0.434, 20.407], [5.212, 8.329, 14.463], [7.034, 1.873, 21.935], [5.358, 9.528, 16.574], [0.038, 9.567, 21.873], [1.786, 6.797, 20.118], [8.646, 9.38, 16.613], [8.784, 4.94, 17.666], [1.785, 1.548, 20.114], [0.148, 0.515, 18.224], [8.782, 3.02, 21.511], [1.804, 9.868, 17.766], [3.453, 0.522, 18.182], [5.011, 5.737, 15.729], [8.19, 2.668, 15.17], [7.17, 1.039, 16.006], [1.782, 3.019, 21.507], [7.041, 9.567, 21.883], [3.394, 5.582, 18.203], [6.547, 2.664, 14.012], [3.538, 7.127, 21.93], [4.504, 0.784, 15.001], [2.806, 8.279, 16.888], [5.318, 0.971, 17.225], [0.872, 1.247, 14.574], [5.147, 4.868, 17.444], [0.034, 1.872, 21.931], [3.536, 5.684, 20.405], [8.787, 6.798, 20.119], [3.609, 9.226, 15.166], [1.74, 6.523, 17.498], [8.785, 1.55, 20.118], [0.96, 6.74, 14.133], [3.844, 4.762, 13.072], [3.54, 9.57, 21.881], [0.039, 7.125, 21.934], [1.868, 0.052, 15.834], [8.749, 0.831, 17.503], [5.293, 9.518, 19.925], [5.286, 1.546, 20.121], [6.939, 5.4, 18.239], [8.789, 8.271, 21.508], [7.035, 5.683, 20.408], [0.172, 5.432, 18.304], [1.29, 5.718, 15.796], [3.535, 0.434, 20.404], [7.026, 4.316, 21.884], [1.792, 9.519, 19.92], [2.042, 2.822, 14.369], [5.282, 3.022, 21.509], [6.957, 0.638, 18.367], [10.462, 8.076, 15.154], [6.899, 9.208, 15.288], [8.776, 4.27, 19.926], [7.04, 7.124, 21.935], [1.782, 4.268, 19.924], [4.821, 6.458, 13.794], [0.028, 4.316, 21.881], [3.531, 4.319, 21.882], [2.837, 7.31, 14.19], [2.018, 2.884, 18.644], [6.886, 10.356, 13.689], [7.7, 7.427, 14.721], [2.42, 3.818, 13.015], [5.719, 3.853, 12.809], [6.591, 5.378, 13.475], [0.91, 4.857, 12.781], [9.669, 3.03, 13.736], [5.695, 1.144, 13.758]]}, "structure_after_r2SCAN": {"cell_angstrom": [10.5, 10.5, 27.0], "elements": "O Si O O Si O O O Si O O O Si Si O O Si O O Si Si Si O O O O O O O Si Si O O Si O Si Si O Si O O O O O O O Si O O Si O Si O Si O Si O O O Si O O O Si O O Si Si O O O O O O Hf O O Hf O Hf O Hf O O Hf O O O O O O Hf O O Hf Hf O O Hf O Hf O O O O O O Hf Hf Hf O Hf O Hf Hf O Hf O O O O Hf O O O Hf Hf O O Hf O O O Hf O O Hf O O O Hf O O O Li O O Ge Li O O O Ge", "tags": "111010011110011110000000011011011100110100001000111110100110100100001011222122221211212122112121111122112111112221121122112212211222121112221221111111111", "positions_angstrom": [[0.25, 8.295, 17.639], [9.545, 8.139, 16.522], [5.912, 6.079, 8.974], [5.727, 4.44, 7.152], [0.507, 8.267, 10.719], [9.86, 3.636, 5.753], [4.069, 10.345, 7.491], [4.638, 8.083, 9.722], [1.952, 2.669, 10.089], [6.984, 3.914, 9.585], [7.982, 4.761, 15.476], [3.89, 1.062, 5.149], [5.192, 7.603, 5.937], [6.01, 0.926, 10.858], [1.481, 4.191, 9.514], [3.194, 5.905, 9.097], [1.589, 5.77, 9.064], [2.062, 2.992, 5.501], [9.553, 6.292, 5.911], [6.739, 4.906, 8.31], [4.602, 10.347, 5.946], [10.162, 10.208, 6.379], [0.714, 2.523, 7.689], [4.682, 3.587, 5.065], [3.867, 2.398, 7.407], [7.316, 7.823, 10.171], [2.785, 9.845, 13.256], [0.279, 1.008, 5.581], [8.919, 2.305, 8.988], [8.402, 8.536, 9.234], [3.622, 2.554, 5.788], [0.89, 6.804, 10.141], [5.021, 1.495, 12.034], [5.845, 8.25, 10.816], [6.201, 0.14, 6.114], [4.479, 6.776, 8.78], [7.711, 5.901, 14.282], [1.639, 9.462, 10.719], [4.22, 1.172, 8.433], [3.046, 1.625, 9.488], [7.399, 4.626, 5.177], [4.439, 8.884, 5.239], [8.222, 4.952, 7.624], [5.248, 6.187, 5.142], [5.556, 1.219, 9.312], [1.017, 6.368, 7.618], [5.783, 4.693, 5.56], [9.318, 7.638, 8.246], [9.089, 3.888, 11.244], [9.709, 4.312, 12.694], [0.625, 8.18, 12.398], [1.505, 9.709, 12.35], [0.441, 0.325, 12.819], [8.778, 4.847, 6.077], [6.087, 9.843, 11.023], [7.301, 9.563, 6.616], [8.658, 9.953, 5.838], [2.406, 2.865, 11.61], [9.118, 5.714, 13.348], [10.303, 7.266, 7.002], [7.411, 1.761, 11.041], [10.142, 0.188, 7.933], [4.367, 7.405, 7.307], [8.132, 2.973, 10.239], [7.586, 9.566, 8.219], [0.325, 8.695, 6.348], [10.347, 1.604, 8.7], [0.586, 2.57, 6.073], [0.624, 1.718, 10.094], [6.732, 8.081, 6.214], [9.607, 8.947, 10.276], [5.388, 7.356, 12.036], [8.627, 9.625, 19.845], [5.128, 6.902, 20.044], [1.628, 8.376, 21.43], [8.79, 6.79, 16.824], [3.369, 1.98, 21.854], [-0.126, 0.54, 20.324], [5.121, 4.372, 19.847], [-0.126, 5.788, 20.33], [8.537, 2.944, 17.17], [5.13, 8.375, 21.434], [4.956, 3.021, 17.04], [9.551, 1.275, 15.546], [6.875, 0.538, 20.331], [5.074, 8.391, 14.397], [6.873, 1.978, 21.859], [5.202, 9.581, 16.504], [-0.122, 9.671, 21.797], [1.625, 6.901, 20.042], [8.5, 9.401, 16.554], [8.635, 4.973, 17.602], [1.624, 1.652, 20.038], [0.003, 0.597, 18.153], [8.622, 3.124, 21.435], [1.646, 9.937, 17.704], [3.294, 0.597, 18.102], [4.926, 5.809, 15.703], [8.055, 2.688, 15.122], [7.031, 1.054, 15.938], [1.622, 3.124, 21.431], [6.881, 9.671, 21.807], [3.249, 5.662, 18.139], [6.415, 2.693, 13.954], [3.377, 7.232, 21.854], [4.367, 0.849, 14.94], [2.652, 8.339, 16.852], [5.162, 1.028, 17.167], [0.706, 1.27, 14.508], [5.009, 4.923, 17.422], [-0.126, 1.977, 21.855], [3.375, 5.788, 20.329], [8.626, 6.902, 20.043], [3.47, 9.266, 15.129], [1.591, 6.581, 17.451], [8.624, 1.655, 20.041], [0.859, 6.776, 14.097], [3.705, 4.817, 13.082], [3.38, 9.674, 21.805], [-0.121, 7.229, 21.858], [1.715, 0.097, 15.761], [8.594, 0.853, 17.449], [5.133, 9.622, 19.849], [5.125, 1.651, 20.045], [6.803, 5.476, 18.167], [8.628, 8.375, 21.431], [6.874, 5.787, 20.332], [0.02, 5.492, 18.232], [1.182, 5.757, 15.743], [3.374, 0.538, 20.328], [6.865, 4.42, 21.808], [1.631, 9.623, 19.844], [1.892, 2.846, 14.358], [5.122, 3.126, 21.433], [6.794, 0.708, 18.293], [10.337, 8.118, 15.082], [6.755, 9.247, 15.238], [8.616, 4.374, 19.85], [6.879, 7.228, 21.859], [1.622, 4.373, 19.848], [4.729, 6.505, 13.79], [-0.133, 4.42, 21.804], [3.37, 4.423, 21.805], [2.724, 7.374, 14.167], [1.735, 2.977, 18.583], [6.763, 10.382, 13.632], [7.535, 7.449, 14.646], [2.303, 3.842, 13.02], [5.544, 3.89, 12.811], [6.463, 5.382, 13.424], [0.807, 4.882, 12.748], [9.552, 3.061, 13.695], [5.576, 1.169, 13.71]]}, "run_times": ["melt and quench of 2 cells with the learned potential PET-MAD, 64 runs (153 atoms): 1,897 to 5,195 s each on 4 vCPUs (AMD EPYC, Intel Xeon).", "r²SCAN relaxation, 127 runs (153 atoms): 91 to 842 s each on 16 vCPUs (AMD EPYC, Intel Xeon).", "HSE06 single point, 4 runs (153 atoms): 380 to 517 s each on 16 vCPUs (AMD EPYC)."]}